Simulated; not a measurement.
{"formula": "C13H10O3", "space_group": "P-1", "property": "refractive index and optical absorption", "method": {"name": "r²SCAN+rVV10 by independent particles, moved to HSE06's gap, without excitons, local fields, phonons or spin–orbit coupling", "program": "dft", "known_error": "In our tests on three crystals of molecules or rare-gas atoms the refractive index was 6 to 9% too high, partly because their relaxed cells are denser than the measured ones."}, "notes": ["Local fields, which are strong in a molecule or a molecular ion, would lower the index most along its bonds, and can halve the birefringence, though they hardly changed a carbonate's.", "The onsets rest on HSE06's gap, which is too narrow in such crystals, and leave out excitons, which lower a real edge and so take back much of that error, or reverse it. In our two tests, that gap lay 0.3 and 0.4 eV above the measured edge of absorption.", "Coordinates of k are in the reciprocal axes of the conventional cell.", "The remaining notes are on the crystal's structure and ground state.", "In a crystal of molecules, the gap in r²SCAN+rVV10 was typically 35 to 45% narrower than by G₀W₀ in our tests."], "structure": {"cell": {"a": 7.218, "b": 7.439, "c": 9.331, "alpha": 75.53, "beta": 78.72, "gamma": 80.23}, "sites": [["C", "2i", 0.018, 0.1898, 0.056], ["C", "2i", 0.0472, 0.6837, 0.0733], ["C", "2i", 0.0563, 0.4238, 0.3436], ["C", "2i", 0.0761, 0.9173, 0.8101], ["C", "2i", 0.1194, 0.3749, 0.8341], ["C", "2i", 0.1201, 0.5032, 0.6992], ["C", "2i", 0.214, 0.1832, 0.0322], ["C", "2i", 0.2227, 0.6098, 0.1192], ["C", "2i", 0.227, 0.4788, 0.2552], ["C", "2i", 0.2365, 0.9854, 0.2671], ["C", "2i", 0.3275, 0.8745, 0.3957], ["C", "2i", 0.3299, 0.08, 0.1364], ["C", "2i", 0.4125, 0.3955, 0.3084], ["H", "2i", 0.0625, 0.3203, 0.4483], ["H", "2i", 0.2512, 0.5472, 0.6321], ["H", "2i", 0.2729, 0.9306, 0.496], ["H", "2i", 0.2928, 0.7314, 0.4216], ["H", "2i", 0.3542, 0.6517, 0.0499], ["H", "2i", 0.4094, 0.2499, 0.3686], ["H", "2i", 0.4436, 0.4716, 0.3856], ["H", "2i", 0.4824, 0.0794, 0.121], ["H", "2i", 0.4814, 0.8739, 0.3687], ["H", "2i", 0.4688, 0.5995, 0.7841], ["O", "2i", 0.0452, 0.985, 0.2925], ["O", "2i", 0.2442, 0.9353, 0.7731], ["O", "2i", 0.2789, 0.2923, 0.8986]], "relaxed_in": "r²SCAN+rVV10", "starting_structure": "a measured one from the Crystallography Open Database"}, "values": {"refractive_index_at_long_wavelengths": 1.86, "electronic_permittivity": 3.47, "refractive_index_at_589_nm": 1.95, "refractive_index_at_589_nm_by_polarisation": {"at 27° from b": 1.53, "at 26° from a": 1.99, "at 43° from c": 2.25}, "birefringence_at_long_wavelengths": 0.583, "birefringence_at_589_nm": 0.714, "abbe_number": 12, "onset_of_direct_absorption_at_1_per_μm_eV": 3.74, "onset_above_band_gap_eV": 0.0, "onset_of_direct_absorption_at_10_per_μm_eV": 3.77, "direct_absorption_at_589_nm_per_μm": 0, "efficiency_of_an_ideal_solar_cell_0.5_μm_thick_by_direct_absorption_percent": 0.4}, "ground_state": {"method": "r²SCAN+rVV10", "program": "dft", "energy_above_hull_meV_per_atom": 202, "magnetic_order": "none"}, "notes_on_the_results": {"notes": ["Every transition is moved up by 0.68 eV, which makes the least direct gap 3.74 eV, as in HSE06. That is also its band gap, to within 0.02 eV.", "The transition across r²SCAN+rVV10's least direct gap, at the zone-boundary point k = (0.5, 0.5, 0.5), is forbidden or nearly so: its Kane energy 2|p|²/m is under 0.01 eV. The first transition at that point whose mean Kane energy is 1 eV or more lies 0.23 eV higher. But absorption is strong just above that gap, so the transition across the least direct gap doesn't describe the edge.", "Some polarisation reaches 1 per μm at 3.74 eV, and at 4.45 eV all of them do, a spread of 0.71 eV. The first polarisation lies at 46° from c and the last at 46° from b, 46° apart. In between, the strongest absorption falls back to 0.00 per μm, at 4.36 eV.", "Up to 11 eV, the mean ε₂, smoothed by 0.1 eV, has 6 peaks, of which the lowest in energy and the most prominent are 7.8 at 4.0 eV, 4.1 at 4.7 eV, 3.0 at 6.0 eV and 2.4 at 7.3 eV."]}, "run_times": {"this_property": ["HSE06 single point with band energies (52 atoms, 18 k-points, bands at 7 k-points): 22 s on 16 vCPUs (AMD EPYC).", "r²SCAN+rVV10 single point with independent-particle optics (52 atoms, 45 k-points, 199 bands, k·p interpolation between the k-points): 36 s on 16 vCPUs (AMD EPYC).", "r²SCAN+rVV10 single point with independent-particle optics (52 atoms, 45 k-points, 1 k-point for the optics, 71 empty bands): 29 s on 16 vCPUs (AMD EPYC).", "Together these used 23 vCPU-minutes."]}}